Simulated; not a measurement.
{"material": "amorphous Sc₀.₇Er₀.₃O₁.₅ on GaN", "family": "amorphous insulators on GaN and silicon carbide", "design": {"channel": "GaN", "host": "Sc", "guest": "Er", "share": 0.3, "nitrogen": 0}, "what": "one cell of amorphous Sc₀.₇Er₀.₃O₁.₅", "formula": "Er12Sc28O60", "method": "Quenched from the melt with the learned potential PET-MAD, which also gave the vibrations, and relaxed with its cell in r²SCAN (our DFT code). The gap with vibrations is from one snapshot, so its difference from the gap at rest is noisy. A gap is at Γ. It passes over one filled level for every 20 anions, and up to as many empty ones that are spread over fewer than ten atoms. Our DFT code is version 0.2.0, and VASP is version 6.6.1, in our patched build r10. PET-MAD gives forces in two ways, as the gradient of its energy and by a quicker direct prediction, which needn't agree with it. This cell was quenched with the gradient, and the glasses in the method's own check against measurements with the direct forces. The optical permittivity is from r²SCAN in VASP.", "check_against_measurements": {"summary": "Barriers for holes were compared with 18 photoemission values from three groups, mostly of simple oxides on GaN. A change of insulator within one group's values was 0.63 eV off, against 1.03 eV for predicting no change, but among the metal oxides alone it was hardly better than predicting no change. Barriers for electrons failed the same check (1.6 eV off, no better than no change), and oxynitrides, the interface's own dipole and the other properties are unchecked.", "properties": {"barrier for holes": {"bar": "missed, with an error in a change of 0.63 eV, where 0.5 was allowed and predicting no change gives 1.03", "least_change_taken_as_resolved": "0.65 eV"}}, "failed": {"barrier for electrons": "an error in a change of 1.63 eV, against a bar of 0.50 and 1.60 for predicting no change"}}, "known_limit": "Against 12 measured cases on GaN and SiC, ten of this method's conduction edges were within about 0.8 eV, as often high as low. MgO's was about 3 eV too low, and that of an oxide of Al and Ti 1.5 eV too high. So a change in the barrier for electrons between insulators was no better than predicting none. Where our DFT code holds a lanthanide's 4f shell in the core, it uses pslibrary's PAW files with an added f projector. That projector was set by agreement with VASP, so a repeat in VASP isn't wholly independent.", "caveats": ["The learned potential treated Er as Y. DFT has Er with its 4f shell in the core, so the edges leave out any 4f levels.", "By our own rule, a cell is partly crystallised if its cations' strongest Bragg peak is over half a perfect crystal's. Glassy ones have 0.15 to 0.4 of it, and some lie between.", "The hybrid's gaps of these glasses can miss those of real films by about 2 eV either way. Silica's is 9.9 eV against a measured 8.9 (Afanas'ev and Stesmans, 2000), and MgO's barriers on GaN are 2.3 eV for holes and 0.1 for electrons, against a measured 1.2 and 2.8 (Supardan and colleagues, 2019)."], "quench_ps": 13.8, "partly_crystallised": false, "density_g_cm3": 5.397, "optical_permittivity_zz": 4.002, "gap_ev": {"r2scan": 4.485, "hse06": 5.604, "dielectric_dependent_pbe0": 6.351, "dielectric_dependent_pbe0_with_vibrations": 6.024}, "cations": {"Er": {"anions_around": 6.5, "median_bond_angstrom": 2.249}, "Sc": {"anions_around": 5.714, "median_bond_angstrom": 2.099}}, "largest_force_left_ev_angstrom": 0.056, "structure_from_learned_potential": {"lattice_angstrom": [[10.968, 0.0, 0.0], [0.0, 10.968, 0.0], [0.0, 0.0, 10.968]], "sites_fractional": [["O", 0.2061, 0.8038, 0.883], ["Sc", 0.7635, 0.3365, 0.3514], ["O", 0.5152, 0.6429, 0.2771], ["O", 0.4099, 0.4078, 0.3554], ["Sc", 0.6296, 0.4262, 0.8673], ["Sc", 0.8905, 0.8547, 0.2867], ["O", 0.0142, 0.5706, 0.7459], ["Sc", 0.5641, 0.5202, 0.4183], ["O", 0.4686, 0.8818, 0.2439], ["O", 0.6637, 0.2779, 0.7412], ["Er", 0.7269, 0.5465, 0.1272], ["O", 0.7583, 0.2042, 0.2156], ["Sc", 0.9148, 0.4826, 0.8738], ["O", 0.1907, 0.044, 0.4231], ["O", 0.2427, 0.28, 0.9124], ["Er", 0.4157, 0.6417, 0.9362], ["Er", 0.6576, 0.1394, 0.899], ["Sc", 0.3711, 0.9558, 0.0847], ["O", 0.2602, 0.5273, 0.8721], ["Sc", 0.7109, 0.9126, 0.6037], ["O", 0.9261, 0.3497, 0.7386], ["O", 0.6292, 0.6899, 0.5006], ["Sc", 0.3279, 0.2392, 0.2955], ["Er", 0.1802, 0.4454, 0.0523], ["O", 0.4007, 0.7511, 0.736], ["O", 0.965, 0.9996, 0.3558], ["O", 0.0479, 0.7453, 0.2909], ["O", 0.2367, 0.8547, 0.15], ["O", 0.4492, 0.5374, 0.5547], ["Sc", 0.4572, 0.4734, 0.1815], ["Sc", 0.7701, 0.7526, 0.8738], ["O", 0.1201, 0.8105, 0.5997], ["Er", 0.0832, 0.7778, 0.0393], ["O", 0.1682, 0.3329, 0.677], ["O", 0.0063, 0.5949, 0.0611], ["O", 0.4409, 0.1345, 0.3913], ["O", 0.7146, 0.912, 0.2447], ["O", 0.9363, 0.3108, 0.4755], ["O", 0.6784, 0.2044, 0.4627], ["Sc", 0.3482, 0.7323, 0.2399], ["Sc", 0.2293, 0.1725, 0.5767], ["Er", 0.5267, 0.163, 0.5945], ["Er", 0.6206, 0.0875, 0.2955], ["O", 0.0862, 0.0401, 0.9183], ["O", 0.8462, 0.8245, 0.4978], ["O", 0.9829, 0.5673, 0.4561], ["Sc", 0.3439, 0.3761, 0.7916], ["O", 0.5511, 0.5192, 0.0284], ["Sc", 0.9144, 0.9857, 0.9633], ["Sc", 0.3731, 0.199, 0.0075], ["O", 0.2885, 0.1026, 0.1647], ["O", 0.6456, 0.7967, 0.7361], ["O", 0.0151, 0.3607, 0.9784], ["O", 0.4927, 0.5184, 0.7904], ["O", 0.481, 0.8314, 0.9776], ["O", 0.9374, 0.8162, 0.8932], ["O", 0.5931, 0.0342, 0.7331], ["Sc", 0.6318, 0.8866, 0.076], ["Er", 0.8127, 0.2382, 0.6171], ["O", 0.7161, 0.7285, 0.0457], ["O", 0.2973, 0.7578, 0.4071], ["O", 0.8585, 0.1602, 0.9424], ["Er", 0.362, 0.9459, 0.4484], ["O", 0.9748, 0.9277, 0.1278], ["O", 0.4908, 0.2857, 0.9017], ["Sc", 0.9877, 0.5769, 0.2492], ["O", 0.6281, 0.4289, 0.259], ["Er", 0.0606, 0.2272, 0.8355], ["Sc", 0.1302, 0.6975, 0.4574], ["O", 0.355, 0.0262, 0.902], ["Sc", 0.8144, 0.6353, 0.4771], ["O", 0.108, 0.0848, 0.6799], ["O", 0.7279, 0.9478, 0.9379], ["O", 0.3475, 0.3355, 0.1319], ["Sc", 0.1039, 0.035, 0.2392], ["O", 0.5831, 0.942, 0.47], ["O", 0.2051, 0.2902, 0.4261], ["Sc", 0.3132, 0.43, 0.5102], ["O", 0.8875, 0.4164, 0.2337], ["Sc", 0.5354, 0.6502, 0.6653], ["O", 0.1314, 0.4671, 0.2522], ["O", 0.3217, 0.5969, 0.1137], ["O", 0.7705, 0.3951, 0.9946], ["O", 0.3549, 0.0292, 0.633], ["O", 0.7549, 0.5718, 0.8308], ["Sc", 0.8813, 0.2739, 0.0926], ["Sc", 0.4786, 0.9079, 0.7989], ["Sc", 0.0326, 0.4461, 0.6099], ["Er", 0.0042, 0.9672, 0.5446], ["O", 0.1925, 0.5568, 0.5639], ["Er", 0.1844, 0.67, 0.7373], ["O", 0.8388, 0.0407, 0.6364], ["O", 0.7285, 0.4676, 0.4865], ["O", 0.5412, 0.0714, 0.0782], ["O", 0.042, 0.202, 0.1994], ["Sc", 0.0464, 0.3247, 0.3305], ["Sc", 0.6115, 0.7915, 0.3466], ["O", 0.7972, 0.67, 0.2958], ["Sc", 0.2039, 0.9715, 0.8058], ["O", 0.3839, 0.2929, 0.623]]}, "structure_after_r2scan": {"lattice_angstrom": [[11.164, -0.19, -0.065], [-0.19, 11.004, -0.037], [-0.065, -0.037, 10.587]], "sites_fractional": [["O", 0.183, 0.8061, 0.8824], ["Sc", 0.7676, 0.3377, 0.3545], ["O", 0.5153, 0.6358, 0.2828], ["O", 0.4191, 0.3949, 0.3595], ["Sc", 0.6352, 0.4246, 0.8603], ["Sc", 0.8901, 0.8577, 0.2923], ["O", 0.0258, 0.573, 0.7552], ["Sc", 0.5674, 0.5132, 0.424], ["O", 0.4682, 0.873, 0.2397], ["O", 0.6663, 0.2748, 0.7361], ["Er", 0.7341, 0.5497, 0.1216], ["O", 0.7599, 0.2038, 0.2116], ["Sc", 0.918, 0.4908, 0.8813], ["O", 0.2219, 0.0654, 0.4002], ["O", 0.247, 0.2774, 0.9106], ["Er", 0.4336, 0.6347, 0.9423], ["Er", 0.6606, 0.1399, 0.9028], ["Sc", 0.3609, 0.9415, 0.0821], ["O", 0.2728, 0.5276, 0.8741], ["Sc", 0.7013, 0.9191, 0.6145], ["O", 0.9322, 0.3522, 0.7399], ["O", 0.6327, 0.684, 0.5045], ["Sc", 0.329, 0.2208, 0.2999], ["Er", 0.2029, 0.4314, 0.0525], ["O", 0.3929, 0.7478, 0.7368], ["O", 0.9835, 0.9936, 0.3743], ["O", 0.0414, 0.7502, 0.2859], ["O", 0.2389, 0.824, 0.1392], ["O", 0.4409, 0.5449, 0.5497], ["Sc", 0.4685, 0.4599, 0.1825], ["Sc", 0.7645, 0.7534, 0.8766], ["O", 0.1183, 0.8166, 0.6094], ["Er", 0.0632, 0.7776, 0.0399], ["O", 0.1744, 0.3395, 0.6733], ["O", 0.945, 0.6112, 0.0581], ["O", 0.4577, 0.1312, 0.3863], ["O", 0.716, 0.9139, 0.2479], ["O", 0.9364, 0.315, 0.4751], ["O", 0.6854, 0.1984, 0.4663], ["Sc", 0.3509, 0.7187, 0.2422], ["Sc", 0.2318, 0.1717, 0.5713], ["Er", 0.5294, 0.17, 0.5969], ["Er", 0.6272, 0.0865, 0.2947], ["O", 0.0812, 0.0502, 0.9171], ["O", 0.8378, 0.8276, 0.5076], ["O", 0.9786, 0.5746, 0.459], ["Sc", 0.3505, 0.3757, 0.789], ["O", 0.5605, 0.5089, 0.0253], ["Sc", 0.9115, 0.9941, 0.9613], ["Sc", 0.3766, 0.1871, 0.0014], ["O", 0.2829, 0.0899, 0.1557], ["O", 0.6365, 0.7991, 0.743], ["O", 0.0258, 0.3717, 0.9821], ["O", 0.4985, 0.5181, 0.7873], ["O", 0.4725, 0.832, 0.9721], ["O", 0.9285, 0.8271, 0.8886], ["O", 0.5888, 0.0363, 0.7352], ["Sc", 0.6225, 0.8896, 0.0754], ["Er", 0.8184, 0.236, 0.6226], ["O", 0.6907, 0.7273, 0.0446], ["O", 0.2937, 0.7648, 0.4088], ["O", 0.8599, 0.1667, 0.9344], ["Er", 0.3709, 0.9488, 0.4408], ["O", 0.9755, 0.9322, 0.1305], ["O", 0.4922, 0.2803, 0.8939], ["Sc", 0.9793, 0.5806, 0.2496], ["O", 0.6378, 0.4312, 0.2596], ["Er", 0.0655, 0.2352, 0.8342], ["Sc", 0.1284, 0.7066, 0.4584], ["O", 0.3446, 0.0193, 0.8977], ["Sc", 0.8126, 0.6354, 0.4872], ["O", 0.1056, 0.0899, 0.6732], ["O", 0.7271, 0.9545, 0.9433], ["O", 0.3511, 0.3218, 0.1338], ["Sc", 0.1042, 0.0435, 0.2381], ["O", 0.5787, 0.934, 0.4725], ["O", 0.2031, 0.2953, 0.4184], ["Sc", 0.3084, 0.4321, 0.506], ["O", 0.8893, 0.4157, 0.235], ["Sc", 0.5288, 0.6553, 0.6644], ["O", 0.1271, 0.4827, 0.2412], ["O", 0.3395, 0.5777, 0.1144], ["O", 0.7735, 0.3935, 0.9907], ["O", 0.3573, 0.0302, 0.6284], ["O", 0.7585, 0.5741, 0.8274], ["Sc", 0.8839, 0.279, 0.0891], ["Sc", 0.4628, 0.9125, 0.7933], ["Sc", 0.0357, 0.4507, 0.6113], ["Er", 0.9875, 0.9566, 0.5677], ["O", 0.1908, 0.5621, 0.5575], ["Er", 0.1962, 0.6689, 0.7415], ["O", 0.8357, 0.0429, 0.6529], ["O", 0.7298, 0.4655, 0.4958], ["O", 0.539, 0.0721, 0.075], ["O", 0.0415, 0.2056, 0.1976], ["Sc", 0.048, 0.3343, 0.3274], ["Sc", 0.6136, 0.786, 0.3476], ["O", 0.7957, 0.672, 0.299], ["Sc", 0.1886, 0.9691, 0.8034], ["O", 0.3858, 0.2921, 0.6166]]}, "run_times": ["r²SCAN and HSE06 on the channel's crystal in our DFT code (4 atoms): 11 s on 16 vCPUs (Intel Xeon).", "melt and quench of the insulator on the channel with PET-MAD, 10 runs (287 atoms): 1,365 to 4,571 s each on 16 vCPUs (AMD EPYC).", "r²SCAN relaxation of the stack in our DFT code, 10 runs (377 atoms): 403 to 1,712 s each on 16 vCPUs (AMD EPYC, Intel Xeon).", "melt, quench and vibrations of the glass with PET-MAD, on its energy's gradient, 6 runs (100 atoms): 4,101 to 4,257 s each on 4 vCPUs (AMD EPYC).", "r²SCAN relaxation of the glass in our DFT code, 6 runs (100 atoms): 101 to 444 s each on 16 vCPUs (AMD EPYC, Intel Xeon).", "levels of the glass in our DFT code, once with HSE06 and twice with dielectric-dependent PBE0, 6 runs (100 atoms): 224 to 337 s each on 16 vCPUs (AMD EPYC)."]}